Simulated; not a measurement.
{"formula": "Na4MgNi4O10", "space_group": "P1", "property": "effective masses", "method": {"name": "r²SCAN+U without spin–orbit coupling or phonons, as the bare bands' conductivity masses, averaged over each edge's carriers at 300 K", "program": "The DFT code and BoltzTraP2 26.3.1"}, "notes": ["A carrier's mass is the harmonic mean over directions.", "The distance to the next band is the least at one k-point, among the states within 0.1 eV of the edge.", "A density-of-states mass is that of one band with both spins which would hold as many carriers.", "The moments are held in their order, which a real crystal may have lost at 300 K. Another order, even of nearly the same energy, can halve or double a heavy mass.", "These masses can depend strongly on the U, and with the same U two codes differed by a quarter in one of our tests. Real carriers in such a crystal may hop as small polarons, which are left out.", "Coordinates of k are in the reciprocal axes of the conventional cell.", "The remaining notes are on the crystal's structure and ground state.", "In our tests on oxides, the gap in r²SCAN with a U missed measured ones by 0.5 eV on average, and was about as often too wide as too narrow.", "r²SCAN+U can choose the wrong magnetic order, or give one to a crystal that really has none."], "caution": "Some of these results are doubtful; see the notes after them.", "structure": {"cell": {"a": 4.966, "b": 6.27, "c": 6.96, "alpha": 109.45, "beta": 96.54, "gamma": 104.39}, "sites": [["Na", "1a", 0, 0, 0], ["Na", "1a", 0.1949, 0.4328, 0.4415], ["Na", "1a", 0.5845, 0.1939, 0.2041], ["Na", "1a", 0.787, 0.6286, 0.6313], ["Mg", "1a", 0.3952, 0.3136, 0.8164], ["Ni", "1a", 0.1921, 0.9149, 0.4149], ["Ni", "1a", 0.5918, 0.7105, 0.2171], ["Ni", "1a", 0.7924, 0.1202, 0.6158], ["Ni", "1a", 0.9904, 0.5115, 0.0224], ["O", "1a", 0.0697, 0.4416, 0.7559], ["O", "1a", 0.0843, 0.9928, 0.6731], ["O", "1a", 0.2833, 0.8192, 0.148], ["O", "1a", 0.2966, 0.4114, 0.1118], ["O", "1a", 0.505, 0.8003, 0.4835], ["O", "1a", 0.5048, 0.239, 0.5341], ["O", "1a", 0.7024, 0.6353, 0.9592], ["O", "1a", 0.7303, 0.2123, 0.9125], ["O", "1a", 0.8771, 0.0101, 0.32], ["O", "1a", 0.8776, 0.5833, 0.2837]], "relaxed_in": "r²SCAN+U (U = 2.4 eV on Ni)", "starting_structure": "a calculated one from the Materials Project"}, "values": {"electron_mass_mₑ": 2.0, "electron_masses_by_direction_mₑ": {"at 23° from the normal to the bc plane": 1.4, "at 17° from b": 2.0, "at 17° from c": 3.7}, "electron_density_of_states_mass_mₑ": 1.9, "effective_density_of_conduction_states_at_300_K_per_cm3": 6.7e+19, "conduction_bottom_at": "near k = (−0.41, 0.49, 0.17)", "distance_to_the_next_conduction_band_of_its_spin_eV": 0.1, "distance_to_the_conduction_bottom_of_the_other_spin_eV": 0.29, "hole_mass_mₑ": 10, "hole_masses_by_direction_mₑ": {"at 10° from [111]": 5.2, "at 15° from [11−1]": 14, "at 8° from [1−10]": 32}, "hole_density_of_states_mass_mₑ": 8.1, "effective_density_of_valence_states_at_300_K_per_cm3": 5.8e+20, "valence_top_at": "zone-boundary point k = (0.5, 0, −0.5)", "distance_to_the_next_valence_band_of_its_spin_eV": 0.12, "distance_to_the_valence_top_of_the_other_spin_eV": 0.84}, "ground_state": {"method": "r²SCAN+U", "program": "dft", "energy_above_hull_meV_per_atom": 11, "magnetic_order": "ferromagnetic", "kind_of_order_is_decided_in_this_method": false}, "notes_on_the_results": {"notes": ["HSE06 puts the valence top at zone-boundary point k = (0, 0.5, −0.5), so the holes' masses may differ from these.", "The gap of these bands, 0.53 eV, is well under HSE06's, 1.89, but HSE06 can overstate the gaps of such compounds, so either may be the nearer.", "The real crystal may be a metal, without these band edges.", "The remaining notes are on the crystal's structure and ground state.", "Learned potentials relaxed some other structures of this formula and put them higher, and DFT didn't calculate them, so one may still be lower.", "The magnetic order is undecided, since the lowest states are too close to rank with confidence.", "The gap depends on the order: in r²SCAN+U and on the same k-points, another state, with opposed spins and no net moment, has a gap that is 0.13 eV wider."], "on_the_method": {"known_error": "We have no test on magnets or on bands as narrow as its holes', whose masses depend strongly on the functional and the U, and whose real carriers often hop as small polarons."}}, "run_times": {"this_property": ["r²SCAN+U single point with band energies, 6 runs (19 atoms, 240 k-points, spin-polarised): from 73 s (bands at 2 k-points) to 4.9 min (bands at 320 k-points) on 16 vCPUs, summing to 14 min.", "BoltzTraP2, band interpolation and Boltzmann transport (19 atoms, 6 bands, 672 irreducible k-points): 12 s on 4 vCPUs (AMD EPYC).", "Together these used 3.9 vCPU-hours."]}}